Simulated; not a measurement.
{"formula": "Ni4Pd4Pt", "space_group": "I4/mmm", "property": "band gap", "method": {"name": "HSE06, without phonons or spin–orbit coupling", "program": "dft", "known_error": "In our tests HSE06 closed several narrow gaps, of up to 0.3 eV, and an optical one of 0.75 eV. A zero can also be false where the real crystal has a lower symmetry."}, "notes": ["The remaining notes are on the crystal's structure and ground state.", "r²SCAN can give a metal moments that are too large, or that the real one lacks, and can choose the wrong order."], "values": {"band_gap_eV": 0.0}, "structure": {"cell": {"a": 8.074, "c": 3.653}, "sites": [["Ni", "8h", 0.3333, 0.3333, 0], ["Pd", "8i", 0.3256, 0, 0], ["Pt", "2a", 0, 0, 0]], "relaxed_in": "r²SCAN", "starting_structure": "a calculated one from the Alexandria database"}, "ground_state": {"method": "r²SCAN", "program": "dft", "energy_above_hull_meV_per_atom": 51, "band_gap_eV": 0.0, "band_gap_with_spin_orbit_eV": 0.0, "magnetic_order": "ferromagnetic"}, "notes_on_the_results": {"notes": ["Neither spin has a gap at the Fermi level in HSE06."]}, "run_times": {"this_property": ["HSE06 single point with band energies (9 atoms, 192 k-points, bands at 6 k-points, spin-polarised): 50 s on 16 vCPUs (AMD EPYC).", "HSE06 single point (9 atoms, 192 k-points, spin-polarised): 75 s on 16 vCPUs (Intel Xeon).", "Together these used 33 vCPU-minutes."]}}